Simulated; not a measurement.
{"formula": "AgGeNbO5", "space_group": "C2/c", "property": "band gap under pressure", "method": {"name": "r²SCAN, from cells of slightly less and more volume with the shape and atoms relaxed, at 0 K", "program": "dft", "known_error": "In our tests of r²SCAN on nine mostly stiff crystals without moments, the gap's dE/d ln V was on average 1.0 eV from the measured one and its dE/dP 7 meV per GPa, though a soft crystal's error per GPa can be many times that."}, "notes": ["The remaining notes are on the crystal's structure and ground state.", "r²SCAN puts Cu's and Ag's filled d levels too high, so such a compound's gap is typically 0.8 to 1.5 eV too narrow, and can close."], "caution": "Some of these results are doubtful; see the notes after them.", "values": {"gap_slope_with_pressure_meV_per_GPa": -81.4, "gap_slope_with_log_volume_eV": 6.82, "least_direct_gap_slope_with_log_volume_eV": 6.44, "hydrostatic_bulk_modulus_GPa": 83.8}, "structure": {"cell": {"a": 6.872, "b": 9.044, "c": 7.458, "beta": 114.95}, "sites": [["Ag", "4e", 0, 0.3287, 0.25], ["Ge", "4e", 0, 0.6853, 0.25], ["Nb", "4a", 0, 0, 0], ["O", "4e", 0, 0.0629, 0.25], ["O", "8f", 0.0988, 0.2029, 0.6147], ["O", "8f", 0.1987, 0.4327, 0.9109]], "relaxed_in": "r²SCAN", "starting_structure": "a calculated one from the Alexandria database"}, "ground_state": {"method": "r²SCAN", "program": "dft", "energy_above_hull_meV_per_atom": 25, "band_gap_eV": 2.11, "magnetic_order": "none"}, "notes_on_the_results": {"notes": ["With 2% less and more volume (steps of 0.02 in ln V), and the shape and atoms relaxed, the pressure changes by +1.83 and −1.53 GPa, which is a bulk modulus of 83.8 GPa. Each 1% of volume changes a by 0.88%, b by −0.04% and c by 0.36%, and the angles too.", "The r²SCAN gap changes by −142 meV when squeezed and by +131 meV when stretched, so dE/d ln V is 6.82 eV and dE/dP is −81.4 meV per GPa.", "The least direct gap changes by −129 meV when squeezed and by +128 meV when stretched, so its dE/d ln V is 6.44 eV and its dE/dP is −76.8 meV per GPa.", "Its elastic constants didn't settle whether the structure is mechanically stable, and these results are for it with its symmetry kept."]}, "run_times": {"this_property": ["r²SCAN relaxation in a fixed cell, 9 runs (16 atoms, 175 k-points): from 11 s (1 step) to 22 s (5 steps) on 16 vCPUs (AMD EPYC), summing to 2.7 min.", "r²SCAN single point with band energies, 3 runs (16 atoms): from 7 s (45 k-points, bands at 61 k-points) to 8 s (48 k-points, bands at 60 k-points) on 16 vCPUs (AMD EPYC), summing to 22 s.", "Together these used 49 vCPU-minutes."]}}